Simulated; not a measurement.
{"formula": "SrAl", "space_group": "R-3m", "property": "plasma frequency and Fermi velocity", "method": {"name": "r²SCAN+rVV10", "program": "The DFT code and BoltzTraP2 26.3.1", "known_error": "In our tests on 28 metals, its plasma frequencies missed the measured ones by 13% in the median and were mostly too high, most of all in the magnets Fe and FeSn, at 1.7 and 2.6 times the measured."}, "notes": ["BoltzTraP2 interpolated the bands from 3266 irreducible k-points. The sums over the Fermi surface are at 300 K, without spin–orbit coupling. The plasma frequency is Drude's, unscreened. All electrons are taken to have one mean free path λ, which isn't calculated. Correlations that make electrons heavier are left out."], "structure": {"cell": {"a": 4.495, "c": 25.21}, "sites": [["Sr", "6c", 0, 0, 0.0903], ["Al", "6c", 0, 0, 0.3328]], "relaxed_in": "r²SCAN+rVV10", "starting_structure": "a calculated one from the Alexandria database"}, "values": {"plasma_frequency_eV": 2.2, "rms_fermi_velocity_1e5_m_per_s": 4.08, "resistivity_times_mean_free_path_1e-16_ohm_m2": 44.8, "lowest_plasma_frequency_eV": 1.49, "highest_plasma_frequency_eV": 2.48, "resistivity_times_mean_free_path_along_best_axis_1e-16_ohm_m2": 36.4, "resistivity_times_mean_free_path_along_worst_axis_1e-16_ohm_m2": 83.6}, "ground_state": {"method": "r²SCAN+rVV10", "program": "dft", "energy_above_hull_meV_per_atom": 32, "magnetic_order": "none"}, "notes_on_the_results": {"notes": ["The plasma frequency is 2.48 eV in the ab plane and 1.49 along c, with a root mean square of 2.20. On their own k-mesh, these sums have 0.41 states per eV and atom at the Fermi level.", "The resistivity times λ is 36.4 × 10⁻¹⁶ Ω m² in the ab plane and 83.6 along c, with a harmonic mean of 44.8.", "The remaining notes are on the crystal's structure and ground state.", "Another structure of this formula, one built by analogy with a form of EuAl, in space group Pmmn, lies 21 meV per atom below the crystal."]}, "run_times": {"this_property": ["r²SCAN+rVV10 single point with band energies, 2 runs (4 atoms, 392 k-points): 10 s (bands at 66 k-points) and 12 s (bands at 169 k-points) on 4 vCPUs (AMD EPYC).", "r²SCAN+rVV10 single point with band energies, 7 runs (4 atoms, 392 k-points): from 5 s (bands at 320 k-points) to 20 s (bands at 3,266 k-points) on 16 vCPUs (AMD EPYC), summing to 63 s.", "BoltzTraP2, band interpolation and Boltzmann transport, 4 runs (4 atoms, 5 bands): from 5 s (66 irreducible k-points) to 13 s (1,248 irreducible k-points) on 4 vCPUs (AMD EPYC), summing to 29 s.", "BoltzTraP2, band interpolation and Boltzmann transport (4 atoms, 5 bands, 3,266 irreducible k-points): 35 s on 32 vCPUs (AMD EPYC).", "Together these used 39 vCPU-minutes."]}}